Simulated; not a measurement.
{"material": "amorphous SiO₂/largely crystalline HfO₂ with an oxide layer of 50% Ga and 50% Ti", "family": "dipole layers between amorphous silica and largely crystalline hafnia", "design": {"dopant": "Ga", "codopant": "Ti", "share": 50}, "added_cations_1e14_per_cm2": {"Ga": 3.63, "Ti": 3.63}, "method": "Learned potentials made this structure. NEP89 quenched the two films, and PET-MAD relaxed them, and then, with every mass set to 25 u, melted the middle of the stack at 5000 K, held it at 3200 K for 4.5 ps, cooled it to 1400 K in 9 ps and then to 100 K, and relaxed it. r²SCAN at 500 eV (PAW, Γ point, dipole correction) then relaxed it for up to 12 steps, towards 0.12 eV/Å. Atoms tagged 0 stayed where the potentials put them, and those tagged 2 moved as one body. The undoped stacks' and crystalline oxides' values were calculated beforehand in the DFT code, with the same PAW files. A threshold shift is the vacuum step of a blank, which is the same stack with a layer of HfO₂, less this stack's.", "check_against_measurements": "This method missed its check: for six elements, differences between mean shifts were 0.32 V off, where 0.25 was allowed and predicting no change gives 0.44. That supports a large change's direction, and not its size. The other quantities are unchecked. No measured shift was compared for Ga. Measured with Ti alone, in other stacks: about +0.25 V for 1 nm of its oxide (Maeng et al., Applied Physics Letters 96, 082905, 2010).", "limits": "There is no silicon channel, gate metal or fixed charge, and the layer was put at the interface by hand. The potentials have no explicit long-range electrostatics. PET-MAD's energies favour large dipoles more than r²SCAN's do, so it probably exaggerates differences between layers. The slab's free faces can set its gap. The melt's height is fixed by an assumed volume for each oxide, which the added thickness mostly repeats.", "note": "This is one small glass. Its step scatters from glass to glass by 0.6 to 1.2 V, depending on the layer, so only the mean of many is a prediction. A state's shares are as the DFT code divides it among the atoms, and another division would give other shares.", "zero_of_the_shifts": "The blank only adds HfO₂ to HfO₂, which should shift nothing, yet its vacuum step lies 0.26 ± 0.05 V from that of the stack with no layer, for an unknown cause. So the zero of these shifts is unsure by about that much, and those from the blank were mostly more negative than the measured ones.", "threshold_shift_of_all_cells_V": {"mean": 0.102, "standard_error": 0.063, "cells": 127, "mean_from_the_stack_with_no_layer": 0.364}, "r2SCAN": {"vacuum_step_hafnia_less_silica_eV": -2.32, "slab_gap_eV": 2.688, "highest_filled_state_shares": {"O": 0.95, "Si": 0.02, "Hf": 0.0, "Ga": 0.02, "Ti": 0.0}, "lowest_empty_state_shares": {"O": 0.18, "Si": 0.0, "Hf": 0.02, "Ga": 0.0, "Ti": 0.79}, "threshold_shift_V": 0.981, "largest_force_left_eV_per_angstrom": 0.115, "dopants": {"Ga": {"effective_coordination_number": 3.87, "oxygen_bond_angstrom": 1.848, "share_of_its_oxygens_on_Si": 0.62, "share_of_its_oxygens_on_Hf": 0.38}, "Ti": {"effective_coordination_number": 4.23, "oxygen_bond_angstrom": 1.867, "share_of_its_oxygens_on_Si": 0.35, "share_of_its_oxygens_on_Hf": 0.53}}, "Si_O_Si_bridges": 39, "oxygens_on_one_Si": 18, "O_O_bonds": 0}, "structure_from_the_learned_potentials": {"cell_angstrom": [10.5, 10.5, 29.0], "elements": "O Si O O O O Si O O O Si O O O Si O O Si O Si O Si O O O Si O Si Si O Si Si O O O O Si O O O O O Si O O O O O Si Si Si Si O O O O O O O O Si O O Si Si Si O O Si O Si O Hf O O O Hf Hf Hf O O O Hf Hf O O O Hf Hf O O Hf O O O O Hf O O Hf Hf Hf O O O O O O Hf O Hf O O O O O Hf O Hf Hf O Hf O Hf O O O O O O Hf O Hf O O O O O Hf Hf O O O O Ga O O O O Ti Ti O Ti Ti Ga Ga O Ga O O O O O O O O", "tags": "1010111101100101101110101000101111011100001000010010101001000001011011002222222111221221121211111221122211222111212121212121212122112212121112111111111111111111111111", "positions_angstrom": [[2.456, 8.832, 13.366], [9.276, 6.598, 8.86], [1.68, 10.115, 10.647], [2.996, 5.014, 5.143], [8.815, 3.146, 10.061], [7.236, 0.386, 14.332], [4.251, 5.134, 16.431], [9.897, 10.115, 12.191], [1.563, 6.036, 6.874], [8.499, 6.295, 10.252], [0.623, 0.417, 11.595], [9.256, 2.443, 7.427], [2.486, 1.594, 8.867], [4.326, 9.077, 11.669], [8.118, 1.306, 7.316], [7.772, 1.159, 11.478], [4.785, 7.622, 18.492], [5.619, 5.34, 8.414], [4.298, 7.061, 13.633], [2.897, 0.391, 9.863], [8.976, 6.214, 15.886], [3.418, 9.474, 7.397], [1.638, 0.895, 12.848], [8.483, 7.932, 8.341], [3.266, 3.984, 10.692], [4.455, 5.193, 5.846], [5.246, 6.572, 5.483], [1.819, 4.564, 6.21], [2.984, 3.674, 13.966], [4.248, 5.209, 7.504], [2.173, 4.92, 11.416], [10.455, 3.229, 10.194], [1.433, 3.876, 18.061], [3.905, 4.243, 15.166], [0.328, 7.123, 8.806], [6.534, 8.245, 14.313], [5.932, 7.0, 13.494], [2.398, 6.491, 11.074], [0.644, 3.569, 8.714], [4.739, 2.2, 7.56], [10.146, 8.079, 6.432], [4.772, 8.794, 6.821], [7.187, 9.453, 15.179], [6.522, 4.073, 7.895], [7.016, 1.912, 6.282], [3.622, 9.763, 9.0], [6.17, 6.789, 7.942], [3.78, 1.036, 11.076], [5.922, 2.996, 6.804], [5.887, 7.631, 6.568], [7.492, 2.088, 10.205], [8.675, 8.676, 6.916], [6.49, 3.803, 18.914], [8.685, 10.321, 6.965], [0.331, 1.775, 10.78], [0.257, 4.085, 6.107], [2.465, 3.141, 6.731], [6.478, 7.023, 11.96], [2.119, 8.528, 7.25], [7.323, 1.287, 8.731], [10.026, 3.853, 7.56], [3.101, 0.407, 6.664], [5.366, 3.873, 5.544], [7.129, 5.866, 11.0], [0.922, 7.451, 7.313], [7.274, 4.29, 13.53], [6.059, 2.796, 10.464], [9.201, 5.213, 7.961], [0.918, 1.517, 14.224], [5.884, 5.454, 10.014], [3.167, 1.871, 7.412], [7.318, 8.254, 6.078], [9.743, 2.41, 22.328], [8.388, 9.414, 23.788], [3.138, 5.91, 23.798], [8.388, 5.909, 23.79], [9.756, 5.908, 22.321], [7.087, 4.157, 23.427], [9.756, 9.411, 22.319], [9.777, 8.039, 18.041], [1.688, 2.907, 14.563], [6.374, 5.55, 14.084], [1.841, 7.659, 23.428], [7.093, 7.66, 23.419], [1.887, 6.126, 19.536], [8.33, 0.674, 21.838], [5.938, 2.412, 23.856], [8.296, 4.373, 19.707], [8.434, 7.44, 19.682], [3.08, 4.152, 21.847], [9.082, 3.698, 17.846], [1.834, 0.662, 23.435], [6.462, 2.703, 16.264], [4.265, 9.548, 20.203], [9.612, 5.853, 20.214], [5.853, 5.448, 16.671], [0.237, 2.436, 18.522], [0.686, 2.41, 23.857], [5.609, 4.157, 22.043], [5.309, 2.385, 17.941], [2.636, 4.243, 19.595], [4.504, 5.91, 22.325], [0.36, 4.157, 22.045], [5.948, 5.915, 23.848], [1.843, 9.281, 19.407], [1.496, 2.386, 20.128], [3.092, 7.662, 21.844], [5.608, 0.664, 22.043], [4.492, 2.411, 22.334], [4.256, 5.777, 20.222], [5.514, 9.533, 18.348], [7.176, 9.108, 19.4], [5.949, 9.408, 23.849], [6.331, 9.653, 16.538], [5.619, 7.661, 22.031], [9.206, 2.436, 20.11], [7.087, 0.663, 23.426], [9.532, 9.339, 20.258], [4.503, 9.412, 22.327], [2.872, 0.773, 19.758], [3.13, 2.413, 23.816], [3.09, 7.615, 19.759], [8.331, 4.151, 21.839], [7.873, 4.636, 16.473], [0.697, 5.913, 23.852], [7.797, 6.056, 18.19], [3.137, 9.413, 23.799], [4.111, 2.468, 19.935], [0.36, 0.664, 22.044], [3.079, 0.674, 21.848], [5.745, 5.772, 18.812], [9.678, 0.527, 18.32], [1.835, 4.157, 23.434], [8.38, 2.412, 23.807], [4.629, 0.285, 13.991], [0.37, 7.66, 22.035], [6.576, 1.021, 18.784], [8.343, 7.662, 21.834], [8.228, 0.481, 19.726], [2.816, 7.946, 15.182], [0.941, 7.766, 15.596], [0.696, 9.407, 23.85], [6.462, 2.872, 13.518], [4.17, 1.814, 16.084], [4.48, 2.786, 11.305], [4.169, 0.594, 18.174], [6.973, 6.034, 20.377], [0.639, 4.386, 11.128], [1.711, 1.016, 17.973], [2.861, 0.585, 16.522], [9.744, 7.736, 16.168], [4.09, 4.333, 17.919], [5.661, 1.778, 14.688], [3.536, 10.315, 12.68], [3.296, 7.637, 12.084], [8.624, 0.732, 12.997], [3.381, 6.455, 16.371], [0.174, 9.489, 18.741], [2.414, 4.866, 13.048], [7.609, 4.676, 12.007], [8.388, 4.069, 14.646], [9.858, 1.678, 13.994], [8.732, 9.086, 15.471], [3.391, 9.348, 16.435], [4.009, 2.707, 13.16], [1.429, 0.505, 15.387]]}, "structure_after_r2SCAN": {"cell_angstrom": [10.5, 10.5, 29.0], "elements": "O Si O O O O Si O O O Si O O O Si O O Si O Si O Si O O O Si O Si Si O Si Si O O O O Si O O O O O Si O O O O O Si Si Si Si O O O O O O O O Si O O Si Si Si O O Si O Si O Hf O O O Hf Hf Hf O O O Hf Hf O O O Hf Hf O O Hf O O O O Hf O O Hf Hf Hf O O O O O O Hf O Hf O O O O O Hf O Hf Hf O Hf O Hf O O O O O O Hf O Hf O O O O O Hf Hf O O O O Ga O O O O Ti Ti O Ti Ti Ga Ga O Ga O O O O O O O O", "tags": "1010111101100101101110101000101111011100001000010010101001000001011011002222222111221221121211111221122211222111212121212121212122112212121112111111111111111111111111", "positions_angstrom": [[2.522, 8.766, 13.368], [9.276, 6.598, 8.86], [1.667, 10.074, 10.59], [2.996, 5.014, 5.143], [8.827, 3.11, 10.065], [7.297, 0.248, 14.315], [4.367, 4.963, 16.41], [9.902, 10.039, 12.127], [1.563, 6.036, 6.874], [8.513, 6.275, 10.252], [0.627, 0.362, 11.557], [9.256, 2.443, 7.427], [2.486, 1.594, 8.867], [4.359, 9.02, 11.643], [8.118, 1.306, 7.316], [7.805, 1.132, 11.49], [4.938, 7.442, 18.462], [5.619, 5.34, 8.414], [4.333, 6.954, 13.591], [2.884, 0.379, 9.848], [9.062, 6.03, 15.841], [3.418, 9.474, 7.397], [1.648, 0.781, 12.829], [8.483, 7.932, 8.341], [3.273, 3.927, 10.733], [4.455, 5.193, 5.846], [5.246, 6.572, 5.483], [1.819, 4.564, 6.21], [3.006, 3.532, 13.978], [4.248, 5.209, 7.504], [2.172, 4.846, 11.464], [10.463, 3.201, 10.193], [1.563, 3.718, 18.051], [3.964, 4.069, 15.167], [0.328, 7.123, 8.806], [6.554, 8.117, 14.339], [5.971, 6.898, 13.477], [2.383, 6.42, 11.139], [0.644, 3.569, 8.714], [4.739, 2.2, 7.56], [10.146, 8.079, 6.432], [4.772, 8.794, 6.821], [7.273, 9.314, 15.156], [6.522, 4.073, 7.895], [7.016, 1.912, 6.282], [3.622, 9.763, 9.0], [6.17, 6.789, 7.942], [3.772, 0.979, 11.073], [5.922, 2.996, 6.804], [5.887, 7.631, 6.568], [7.506, 2.058, 10.211], [8.675, 8.676, 6.916], [6.626, 3.619, 18.887], [8.685, 10.321, 6.965], [0.354, 1.75, 10.79], [0.257, 4.085, 6.107], [2.465, 3.141, 6.731], [6.522, 6.972, 11.96], [2.119, 8.528, 7.25], [7.323, 1.287, 8.731], [10.026, 3.853, 7.56], [3.101, 0.407, 6.664], [5.366, 3.873, 5.544], [7.147, 5.82, 10.984], [0.922, 7.451, 7.313], [7.285, 4.194, 13.488], [6.069, 2.753, 10.487], [9.201, 5.213, 7.961], [0.974, 1.347, 14.243], [5.881, 5.434, 10.018], [3.167, 1.871, 7.412], [7.318, 8.254, 6.078], [9.892, 2.209, 22.286], [8.537, 9.213, 23.747], [3.287, 5.709, 23.757], [8.537, 5.708, 23.748], [9.905, 5.708, 22.28], [7.236, 3.956, 23.386], [9.905, 9.21, 22.278], [9.898, 7.845, 17.973], [1.736, 2.74, 14.598], [6.38, 5.436, 14.058], [1.99, 7.458, 23.386], [7.242, 7.459, 23.378], [2.031, 5.939, 19.539], [8.479, 0.473, 21.796], [6.087, 2.211, 23.814], [8.437, 4.177, 19.667], [8.588, 7.238, 19.624], [3.229, 3.951, 21.805], [9.222, 3.498, 17.807], [1.982, 0.461, 23.394], [6.605, 2.532, 16.245], [4.409, 9.356, 20.173], [9.753, 5.656, 20.175], [5.977, 5.252, 16.64], [0.386, 2.254, 18.476], [0.835, 2.209, 23.816], [5.758, 3.956, 22.002], [5.462, 2.196, 17.923], [2.775, 4.058, 19.571], [4.653, 5.709, 22.284], [0.509, 3.956, 22.003], [6.097, 5.714, 23.806], [1.998, 9.087, 19.333], [1.635, 2.189, 20.095], [3.241, 7.461, 21.802], [5.757, 0.463, 22.002], [4.64, 2.21, 22.293], [4.406, 5.588, 20.19], [5.669, 9.348, 18.349], [7.342, 8.924, 19.376], [6.098, 9.207, 23.808], [6.457, 9.52, 16.537], [5.768, 7.46, 21.99], [9.362, 2.235, 20.073], [7.236, 0.462, 23.385], [9.706, 9.132, 20.213], [4.652, 9.211, 22.286], [3.018, 0.588, 19.714], [3.278, 2.212, 23.774], [3.236, 7.422, 19.714], [8.48, 3.95, 21.798], [7.993, 4.431, 16.441], [0.846, 5.712, 23.81], [7.937, 5.851, 18.15], [3.286, 9.212, 23.758], [4.26, 2.274, 19.895], [0.509, 0.463, 22.003], [3.228, 0.473, 21.807], [5.884, 5.589, 18.776], [9.845, 0.329, 18.279], [1.984, 3.956, 23.393], [8.529, 2.211, 23.765], [4.692, 0.166, 14.004], [0.519, 7.46, 21.993], [6.735, 0.841, 18.777], [8.492, 7.461, 21.792], [8.397, 0.284, 19.68], [2.915, 7.776, 15.143], [1.045, 7.546, 15.54], [0.845, 9.206, 23.809], [6.463, 2.777, 13.494], [4.305, 1.666, 16.08], [4.487, 2.719, 11.305], [4.324, 0.396, 18.137], [7.124, 5.844, 20.329], [0.639, 4.334, 11.159], [1.882, 0.859, 17.934], [3.008, 0.405, 16.475], [9.838, 7.549, 16.094], [4.215, 4.158, 17.893], [5.736, 1.635, 14.669], [3.584, 10.252, 12.665], [3.328, 7.584, 12.065], [8.666, 0.638, 12.983], [3.535, 6.312, 16.352], [0.322, 9.28, 18.677], [2.416, 4.745, 13.098], [7.618, 4.612, 11.975], [8.429, 3.944, 14.57], [9.902, 1.488, 14.076], [8.816, 8.909, 15.408], [3.5, 9.16, 16.399], [4.006, 2.565, 13.15], [1.548, 0.325, 15.368]]}, "run_times": ["melt and quench of 2 cells with the learned potential PET-MAD, 64 runs (166 atoms): 3,446 to 5,649 s each on 4 vCPUs (AMD EPYC).", "r²SCAN relaxation, 128 runs (166 atoms): 92 to 744 s each on 16 vCPUs (AMD EPYC, Intel Xeon).", "HSE06 single point, 4 runs (166 atoms): 446 to 1,304 s each on 16 vCPUs (AMD EPYC, Intel Xeon)."]}